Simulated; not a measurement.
{"step": "H in the O vacancy + H on a nearby anion → the vacancy + H₂, in a cell of charge +2", "site": "a vacancy of O", "place": "0.3 Å into the orthorhombic HfO₂ from interface 1, orthorhombic HfO₂(100) under amorphous SiO₂", "stack": "orthorhombic HfO₂(100) on amorphous SiO₂", "series": ["the reactions of one O vacancy (at O233, a vacancy of O) in a stack of orthorhombic HfO₂(100) on amorphous SiO₂, by the reagent", "H in the O vacancy + H on a nearby anion → the vacancy + H₂, in a cell of charge +2, at the vacancy that O233 leaves in a stack of orthorhombic HfO₂(100) on amorphous SiO₂, and in stacks of the same bonding, by the share of Zr among Hf and Zr"], "model": "The clean cell has 261 atoms and is 11.3 × 11.3 Å in the plane. It repeats 13 Å of orthorhombic HfO₂ and 13 Å of amorphous SiO₂, with no vacuum. The periodic stack has 13 Å of orthorhombic HfO₂(100), at its own lattice, and 13 Å of amorphous SiO₂, with two abrupt interfaces and no hydrogen. The crystal's longest axis is normal to the interfaces, so it is polarised along them, and not across them. The glass was melted and quenched between the crystal's faces, with springs to keep the crystal whole, on the learned potential NEP89, and then annealed on the learned potential PET-MAD, while a restraint kept the layers from polarising along the normal. This one was chosen from 8 that r²SCAN relaxed, by their energies, gaps, built-in fields and odd coordinations. r²SCAN aged it by keeping whichever of 210 local disturbances lowered it, and relaxed its atoms and its period. It is one model of many possible local structures.", "method": "Plane-wave PAW DFT in our DFT code, with waves that fade out about a cutoff of 510 eV and end at 561, the one k-point (¼, ¼, ¼) and 0.01 eV of Gaussian smearing. A model of springs sketched routes for this step, with its possible partners and the sides from which they meet. A learned potential followed those, and proposed 4 routes. The meta-GGA r²SCAN took a single point at each one's top, and relaxed the ends of the lowest 2, with all atoms free in a fixed lattice. It ran a climbing-image nudged elastic band of five inner images on 1 of them. The screened hybrid HSE06 then relaxed that route's ends and band again. The values in the double range-separated hybrid HISS are single points on HSE06's structures. A charge's periodic images are removed by this study's own solution of Komsa and Pasquarello's model for layered dielectrics. A band edge is the bulk's in the same functional, lined up by the potential in its layer. Every functional's start, top and end were solved with a search for lower electronic states. This is one step at one site of one model, and another mechanism can be lower. The energies have no vibrations, tunnelling or temperature.", "known_errors": "Against 10 measured activation energies of H₂'s reaction with dangling bonds and of the H's loss, with zero-point terms, HSE06 was 0.35 eV off on average (16% of their size). That missed our marks, but beat predicting no change between like cases. The others' mean misses were: HISS 0.36 eV (17%), r²SCAN 0.39 eV (18%). At the Si and Ge of a channel, its barriers counted from H₂ in the gas were on average 0.33 eV too low (21%), and its energies to free an H atom 0.48 eV too high (18%). Some of the measured barriers count from H₂ dissolved in the oxide, which could move that first error by 0.1 eV (6%) either way. Those are all in Si, SiGe, SiC or SiO₂, and no other material's, passivant's or step's energy was checked. In 162 cases drawn at random, a wider search from another seed found a top over 0.1 eV lower in r²SCAN for 11, by up to 1.05 eV (65% of its barrier). In 124 cases, VASP's r²SCAN barrier on the same structures differed by 0.01 eV on average (0.9%).", "notes": ["In HSE06 and r²SCAN the program warned that an end may lie above its minimum, which would make the barrier from it too low.", "In HSE06 the path from the start has to climb at least 0.54 eV out of a well past the top, which is more than its barrier. So no rate is given that way.", "In HSE06 the path passes a well of at least 0.54 eV, so it is more than one step, and only one of its tops was climbed.", "In HSE06 the path dips at least 0.27 eV under its end on that side of the top, so the barrier from that dip is higher.", "In r²SCAN the path from the start has to climb at least 0.46 eV out of a well past the top, which is more than its barrier. So no rate is given that way.", "In r²SCAN the path passes a well of at least 0.46 eV, so it is more than one step, and only one of its tops was climbed.", "In r²SCAN the path dips at least 0.17 eV under its end on that side of the top, so the barrier from that dip is higher."], "conventions": "The reaction energy is the end's less the start's. Each is this route's own local minimum, with the reactants or the products side by side, and their lowest form can lie well under it. Atoms keep their numbers in the clean stack, but for added ones and the site's own H, which follow those, and z runs across the layers. Each near atom is given in one periodic image, so a bond may cross the cell's edge. An IAO charge is an atom's charge in our DFT code's intrinsic atomic orbitals. This thin cell's gap is wider than the bulk's, so it can hold a carrier on atoms that it would leave in a thick layer.", "bonds_in_HSE06": {"broken": ["Hf50–O135", "Si169–H262", "O225–H263"], "formed": ["Hf45–O225", "Hf50–O92", "O135–Si169", "H262–H263"]}, "barrier_eV": {"HSE06": 0.21, "HISS": 0.23, "r²SCAN": 0.24}, "reverse_barrier_eV": {"HSE06": 0.5, "HISS": 0.5, "r²SCAN": 0.56}, "reaction_energy_eV": {"HSE06": -0.3, "HISS": -0.27, "r²SCAN": -0.33}, "agreement_of_the_functionals": {"spread_of_the_barrier": "0.03 eV, or 14% of HSE06's barrier", "all_give_the_reaction_energy_one_sign": true}, "paths": {"HSE06": {"distance_along_it_angstrom": [0.0, 0.88, 1.77, 2.41, 3.47, 4.19, 5.08], "uncorrected_energy_eV": [0.0, 0.2, -0.45, -0.5, 0.03, -0.12, -0.24], "lengths_angstrom": {"Hf44–H262": [2.26, 2.24, 2.03, 2.02, 1.94, 2.14, 2.27], "Hf45–O225": [3.27, 3.29, 3.26, 3.17, 3.12, 2.92, 2.48], "Hf46–H262": [2.51, 2.6, 2.13, 2.12, 2.86, 3.17, 3.62], "Hf50–O92": [3.18, 3.13, 2.99, 2.87, 2.88, 2.85, 2.64], "Hf50–O135": [2.06, 2.16, 2.56, 2.87, 2.81, 2.84, 3.04], "O135–Si169": [2.94, 2.23, 1.66, 1.63, 1.64, 1.63, 1.62], "Si169–H262": [1.51, 1.6, 2.56, 2.76, 2.78, 2.66, 2.91], "O225–H263": [0.97, 0.97, 0.97, 0.97, 1.05, 1.67, 1.93], "H262–H263": [2.16, 2.19, 2.15, 2.04, 1.2, 0.77, 0.76]}}, "r²SCAN": {"distance_along_it_angstrom": [0.0, 0.94, 1.84, 2.43, 3.38, 4.16, 5.07], "uncorrected_energy_eV": [0.0, 0.23, -0.4, -0.44, 0.02, -0.15, -0.27], "lengths_angstrom": {"Hf44–H262": [2.27, 2.23, 2.03, 2.01, 1.94, 2.14, 2.28], "Hf45–O225": [3.24, 3.27, 3.25, 3.15, 3.09, 2.85, 2.51], "Hf46–H262": [2.49, 2.6, 2.1, 2.1, 2.75, 3.11, 3.67], "Hf50–O92": [3.19, 3.13, 3.0, 2.91, 2.92, 2.89, 2.77], "Hf50–O135": [2.06, 2.18, 2.56, 2.81, 2.76, 2.78, 2.89], "O135–Si169": [2.96, 2.2, 1.66, 1.64, 1.65, 1.64, 1.63], "Si169–H262": [1.51, 1.6, 2.57, 2.76, 2.77, 2.63, 2.94], "O225–H263": [0.97, 0.98, 0.97, 0.97, 1.04, 1.67, 1.94], "H262–H263": [2.14, 2.18, 2.16, 2.05, 1.24, 0.77, 0.75]}}}, "hydrogen's_vibrations_in_r²SCAN": {"moving_atoms_with_all_others_held": ["H262", "H263"], "harmonic_modes_per_cm": {"start": [420, 885, 1104, 1128, 2077, 3495], "top": [501, 958, 1069, 1159, 1692, 3466], "end": [294, 496, 541, 723, 874, 4197]}, "note": "The top's unstable mode needs atoms that are held here, so it isn't among these, and the top's zero-point term keeps a mode too many.", "zero_point_energy_to_add_eV": {"barrier": {"H": -0.016, "D": -0.012}, "reverse_barrier": {"H": 0.107, "D": 0.075}, "reaction_energy": {"H": -0.123, "D": -0.087}}}, "electrons_in_HSE06": {"gap of orthorhombic HfO₂, eV": 6.03, "start": {"iao_charges": {"H262": -0.25, "H263": 0.41, "Si169": 1.62, "Hf46": 1.53, "Hf44": 1.52, "O225": -0.78}, "localised orbitals over the valence edge of orthorhombic HfO₂": [{"eV": 5.69, "spin": "both", "filling": 0.0, "largest_shares": {"Hf46": 0.16, "Hf44": 0.16, "H262": 0.13, "O121": 0.04}}]}, "top": {"iao_charges": {"H262": -0.3, "H263": 0.41, "Si169": 1.62, "Hf46": 1.55, "Hf44": 1.53, "O225": -0.78}, "localised orbitals over the valence edge of orthorhombic HfO₂": [{"eV": 5.74, "spin": "both", "filling": 0.0, "largest_shares": {"Hf44": 0.14, "Hf45": 0.05, "Hf41": 0.05, "Hf50": 0.04}}]}, "end": {"iao_charges": {"H262": 0.02, "H263": 0.05, "Si169": 1.77, "Hf46": 1.54, "Hf44": 1.54, "O225": -0.87}, "localised orbitals over the valence edge of orthorhombic HfO₂": [{"eV": 5.74, "spin": "both", "filling": 0.0, "largest_shares": {"Hf44": 0.23, "Hf46": 0.07}}]}}, "ends_in_HSE06": {"start": [{"atom": "H262", "bonds_angstrom": {"Si169": 1.512, "Hf44": 2.264}, "bond_angles_degrees": [106.4]}, {"atom": "H263", "bonds_angstrom": {"O225": 0.971}}, {"atom": "Si169", "bonds_angstrom": {"H262": 1.512, "O254": 1.554, "O214": 1.585, "O242": 1.647}, "bond_angles_degrees": [97.8, 104.2, 104.8, 105.9, 119.7, 121.1]}, {"atom": "Hf46", "bonds_angstrom": {"O243": 1.9, "O121": 1.967, "O117": 2.017, "O98": 2.148, "O225": 2.266, "O103": 2.594}}, {"atom": "Hf44", "bonds_angstrom": {"O97": 1.973, "O250": 1.999, "O126": 2.058, "O103": 2.11, "O119": 2.192, "H262": 2.264, "O242": 2.499}}, {"atom": "O225", "bonds_angstrom": {"H263": 0.971, "Si177": 1.703, "Hf46": 2.266}, "bond_angles_degrees": [107.9, 118.8, 132.5]}], "end": [{"atom": "H262", "bonds_angstrom": {"H263": 0.756, "Hf44": 2.274}, "bond_angles_degrees": [89.4]}, {"atom": "H263", "bonds_angstrom": {"H262": 0.756}}, {"atom": "Si169", "bonds_angstrom": {"O254": 1.572, "O214": 1.616, "O135": 1.618, "O242": 1.695}, "bond_angles_degrees": [99.2, 103.0, 104.5, 109.7, 110.0, 126.9]}, {"atom": "Hf46", "bonds_angstrom": {"O243": 1.913, "O121": 1.994, "O117": 2.018, "O225": 2.085, "O98": 2.182, "O103": 2.53}}, {"atom": "Hf44", "bonds_angstrom": {"O250": 1.99, "O97": 2.004, "O126": 2.05, "O103": 2.109, "O119": 2.205, "H262": 2.274, "O242": 2.531}}, {"atom": "O225", "bonds_angstrom": {"Si177": 1.651, "Hf46": 2.085, "Hf45": 2.482}, "bond_angles_degrees": [87.5, 95.4, 124.9]}]}, "near_atoms_in_HSE06_angstrom": {"start": {"H263": [0.02, -0.04, -0.01], "O225": [-0.63, -0.42, -0.63], "O235": [0.26, 0.27, 1.92], "H262": [0.28, 1.59, -1.39], "Si177": [-1.21, -1.87, 0.05], "O244": [0.13, -2.47, 0.69], "O254": [-0.36, 2.53, 0.74], "Si162": [-0.35, 1.75, 2.16], "O229": [2.52, -1.4, 0.11], "Hf46": [-1.63, 0.4, -2.49], "Si176": [1.7, -2.35, 1.11], "O232": [-2.34, -1.71, 1.16], "Si169": [0.25, 2.9, -0.64], "O243": [-3.05, -0.31, -1.44], "O134": [-1.54, -2.71, -1.29], "O126": [2.17, -0.44, -2.89], "Hf44": [2.2, 1.6, -2.6], "O250": [3.37, 1.1, -1.05], "O117": [-0.68, -1.04, -3.54], "O242": [1.84, 3.29, -0.79], "O141": [2.77, 2.37, 1.43], "Hf45": [0.03, -2.85, -2.71], "O103": [0.48, 1.23, -3.75], "O214": [-0.51, 3.93, -1.58], "O121": [-2.27, 2.22, -2.84], "Si154": [3.12, 3.53, 0.36], "O98": [-3.05, -0.06, -4.03], "O119": [1.55, 3.52, -3.43], "O97": [3.46, 1.95, -4.07], "Si159": [2.11, -5.18, 0.26], "Hf50": [1.21, 5.21, -2.22], "O135": [0.65, -5.51, -0.31], "O92": [-1.1, 4.3, -4.21]}, "top, those over 0.1 Å from the start": {"H262": [0.31, 1.74, -1.29], "O254": [-0.28, 2.69, 0.81], "O229": [2.54, -1.51, 0.16], "Si169": [0.33, 3.16, -0.55], "O242": [1.97, 3.25, -0.84], "O214": [-0.5, 3.91, -1.69], "Si154": [3.21, 3.47, 0.35], "Si159": [2.07, -5.33, 0.28], "O135": [0.66, -5.97, -0.2]}, "end, those over 0.1 Å from the start": {"H263": [0.84, 0.57, -0.85], "O225": [-0.56, -0.74, -1.11], "H262": [1.29, 1.08, -0.51], "Si177": [-1.2, -1.84, -0.06], "O254": [-0.3, 2.6, 0.64], "Si162": [-0.33, 1.82, 2.07], "O229": [2.59, -1.47, 0.18], "O232": [-2.33, -1.62, 1.07], "Si169": [0.35, 3.8, -0.14], "O134": [-1.61, -2.96, -1.2], "O250": [3.48, 1.15, -1.07], "O117": [-0.76, -0.99, -3.73], "Hf45": [-0.07, -2.65, -2.62], "O103": [0.44, 1.23, -3.64], "O214": [-0.43, 4.04, -1.53], "Si154": [3.23, 3.52, 0.31], "O119": [1.58, 3.45, -3.53], "Si159": [2.06, -5.27, 0.37], "Hf50": [1.11, 5.14, -2.57], "O135": [0.57, -6.0, 0.43], "O92": [-0.91, 4.37, -4.09]}}, "run_times": ["r²SCAN relaxation in our DFT code (261 atoms): 95 s on 16 vCPUs (AMD EPYC).", "r²SCAN single point with a search for lower states in our DFT code, 4 runs (261 to 262 atoms): 261 to 651 s each on 16 vCPUs (AMD EPYC, Intel Xeon).", "sketches of the reaction's routes from a model of springs: 5 s on 2 vCPUs (AMD EPYC).", "searches for saddles and their ends with a learned potential, and not DFT (262 atoms): 90 s on one shared H100.", "r²SCAN single point in our DFT code, 4 runs (262 atoms): 97 to 161 s each on 16 vCPUs (AMD EPYC 9755, Intel Xeon).", "r²SCAN relaxation of a reaction's end in our DFT code, 6 runs (262 atoms): 183 to 310 s each on 16 vCPUs (AMD EPYC, Intel Xeon 6975P-C).", "r²SCAN elastic band in our DFT code (262 atoms): 1,034 s on 32 vCPUs (AMD EPYC).", "HSE06 relaxation in our DFT code (261 atoms): 481 s on 32 vCPUs (AMD EPYC).", "HSE06 single point with a search for lower states in our DFT code (261 atoms): 63 s on one H200.", "HSE06 relaxation of a reaction's end in our DFT code, 2 runs (262 atoms): 418 to 449 s each on 32 vCPUs (AMD EPYC).", "HSE06 elastic band in our DFT code (262 atoms): 5,256 s on 32 vCPUs (AMD EPYC).", "HSE06 single point with a search for lower states in our DFT code, 3 runs (262 atoms): 1,860 to 4,273 s each on 32 vCPUs (Intel Xeon).", "HISS single point with a search for lower states in our DFT code, 3 runs (262 atoms): 1,677 to 3,058 s each on 32 vCPUs (AMD EPYC, Intel Xeon).", "HISS single point with a search for lower states in our DFT code (261 atoms): 75 s on one H200.", "r²SCAN displacements of hydrogen in our DFT code, 3 runs (262 atoms): 495 to 1,309 s each on 16 vCPUs (AMD EPYC, Intel Xeon Platinum 8488C)."]}